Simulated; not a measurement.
{"formula": "LiPaSnS4", "space_group": "Imma", "property": "electric field gradients and quadrupole couplings", "method": {"name": "r²SCAN+rVV10", "program": "dft", "known_error": "In our tests on 74 crystals, 83 quadrupole couplings of various elements lay typically 10% from the measured ones, and within 25% four times in five, though small ones can be far off."}, "notes": ["The gradients are for atoms at rest. Vzz is the tensor's principal value of largest size. A coupling is the size of eQVzz/h, for the isotope's tabulated quadrupole moment Q (Stone, IAEA, INDC(NDS)-0833, 2021). A site's number counts its element's sites in the structure's order.", "Spin–orbit coupling is left out, which can move the gradients at and beside Pa and Sn. In our tests it moved some heavy elements' by next to nothing, and Bi's in Bi₂Se₃ by over half.", "The remaining notes are on the crystal's structure and ground state.", "Few compounds of Pa have been made, so a missing competing phase is likelier than usual.", "With spin–orbit coupling a gap in r²SCAN+rVV10 is usually too narrow, so it needn't be nearer the real one than the gap without."], "caution": "The crystal's structure or ground state is in some doubt; see the notes after the results.", "values": {"sites": {"Li": {"Vzz_1e21_V_per_m2": 0.045, "asymmetry": 0.01, "Vzz_axis": "along a", "isotope": "7Li", "quadrupole_coupling_size_MHz": 0.043, "highest_NQR_line_MHz": 0.022}, "Pa": {"Vzz_1e21_V_per_m2": null}, "Sn": {"Vzz_1e21_V_per_m2": 2.0, "asymmetry": 0.11}, "S1": {"Vzz_1e21_V_per_m2": -4.61, "asymmetry": 0.41, "isotope": "33S", "quadrupole_coupling_size_MHz": 7.74, "highest_NQR_line_MHz": 3.98}, "S2": {"Vzz_1e21_V_per_m2": 2.88, "asymmetry": 0.43, "isotope": "33S", "quadrupole_coupling_size_MHz": 4.83, "highest_NQR_line_MHz": 2.49}}}, "structure": {"cell": {"a": 7.733, "b": 8.077, "c": 11.587}, "sites": [["Li", "4e", 0, 0.25, 0.6416], ["Pa", "4a", 0, 0, 0], ["Sn", "4c", 0.25, 0.25, 0.25], ["S", "8h", 0, 0.0027, 0.7775], ["S", "8i", 0.232, 0.25, 0.0049]], "relaxed_in": "r²SCAN+rVV10", "starting_structure": "a calculated one from the Alexandria database"}, "ground_state": {"method": "r²SCAN+rVV10", "program": "dft", "energy_above_hull_meV_per_atom": 67, "magnetic_order": "none"}, "notes_on_the_results": {"notes": ["In 10²¹ V/m², Vzz comes out as +24.7 (asymmetry 0.64) at Pa. That isn't given as a value, since the f shell may be partly filled, and this calculation can't be relied on for which of its orbitals are filled.", "The remaining notes are on the crystal's structure and ground state.", "At its size, the gap in r²SCAN+rVV10 is typically 20 to 40% too narrow, by our tests, and can be under half the real one."]}, "run_times": {"this_property": ["r²SCAN+rVV10 single point with electric field gradients (14 atoms, 5×5×5 k-mesh): 2.0 min on 4 vCPUs (Intel Xeon)."]}}